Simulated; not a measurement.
{"formula": "La4Ni2Zn3", "space_group": "C2/m", "property": "orbital make-up of the electronic states", "method": {"name": "r²SCAN, with Löwdin's projections of the states", "program": "our DFT code", "known_error": "In our tests on 61 crystals, our DFT code and VASP agreed within 0.05 eV on a centre and 1 point on a share nine times in ten, but another choice of orbitals often changes a share by 10 to 60% of itself, and typically moves a centre by 0.1 eV, or by 0.3 for an early metal's d and 0.7 for a metal's p."}, "notes": ["Our DFT code projects the states on free atoms' orbitals, made orthogonal by Löwdin's method, and our own script averages over energy, so counts and shares are approximate.", "A shell's centre is the mean energy of the middle 80% of its filled states, over all its element's atoms, and its marks are the means around their 10% and 90% points. Its count includes its share of the bonds, so a formally empty shell has one too.", "In our tests against measurement (in arXiv:1505.05245 and arXiv:2007.11150), r²SCAN put the d states of Zn and Cd 1.6 to 3.2 eV too high.", "Energies are from the Fermi level, and states are counted down to −12 eV, or −17 for La 5d and Zn 3d. A shell may have gaps between its marks, so its centre is a mean and needn't be a level. Weight in a distant band can pull a mark far out, and the centre too.", "Densities of states are of both spins, and are converged to about 5%, except beside narrow peaks and in dips. Those at the Fermi level are averaged over about 0.1 eV, so beside a steep edge they take in its tail.", "The rest of the states lies in shells that aren't named, such as most elements' outer s, or in no orbital, as between the atoms. Most metals' empty p shells aren't projected on, so their neighbours' counts and shares take in part of that weight.", "The d shell of La is wide enough to take in part of the neighbours' states, so its weight in the filled states and at the Fermi level can be too high.", "The f shell of La is empty in the free atom, so its count is mixed in from other states, and its weight in the filled states and at the Fermi level depends much on the projection."], "caution": "The crystal's structure or ground state is in some doubt; see the notes after the results.", "values": {"filled_shells": {"La 5d": {"electrons_per_atom": 2.6, "centre_eV": -1.67, "lower_mark_eV": -4.5, "upper_mark_eV": -0.3}, "La 4f": {"electrons_per_atom": 0.2, "centre_eV": -1.29, "lower_mark_eV": -3.3, "upper_mark_eV": -0.2}, "Ni 3d": {"electrons_per_atom": 8.9, "centre_eV": -1.97, "lower_mark_eV": -2.5, "upper_mark_eV": -1.3}, "Zn 3d": {"electrons_per_atom": 9.9, "centre_eV": -7.2, "lower_mark_eV": -7.5, "upper_mark_eV": -7.0}}, "states_at_the_fermi_level_per_eV_per_atom": 0.79, "mean_states_per_eV_per_atom_in_ranges_from_the_fermi_level": {"−1.5 to 0 eV": 0.75, "−0.3 to 0 eV": 0.76, "0 to 0.3 eV": 0.87, "0 to 1.5 eV": 0.88}, "shares_at_the_fermi_level_percent": {"La 5d": 59, "Ni 3d": 10, "La 4f": 6, "Zn 3d": 1, "the rest": 24}, "states_at_the_fermi_level_per_eV_per_atom_of_its_element": {"La 5d": 1.05, "La 4f": 0.11, "Ni 3d": 0.37, "Zn 3d": 0.012}}, "structure": {"cell": {"a": 14.795, "b": 4.368, "c": 6.747, "beta": 107.75}, "sites": [["La", "4i", 0.2315, 0, 0.1939], ["La", "4i", 0.4257, 0, 0.6473], ["Ni", "4i", 0.3926, 0, 0.0681], ["Zn", "2a", 0, 0, 0], ["Zn", "4i", 0.0897, 0, 0.7205]], "relaxed_in": "r²SCAN", "starting_structure": "a calculated one from the Alexandria database"}, "ground_state": {"method": "r²SCAN", "program": "our DFT code", "energy_above_hull_meV_per_atom": 39, "magnetic_order": "none"}, "notes_on_the_results": {"notes": ["Within 1.5 eV of the Fermi level the density of states, per eV and atom and averaged over about 0.1 eV, is highest (1.18) at +1.45 eV. Within 1.5 eV of the Fermi level it is lowest (0.49) at −1.15 eV.", "The remaining notes are on the crystal's structure and ground state.", "Another structure of this formula, one built by analogy with a form of Nd₄Ni₂Zn₃, in space group P2/m, lies 37 meV per atom below the crystal."]}, "run_times": {"this_property": ["Our DFT code, r²SCAN single point with density of states (9 atoms, 486 k-points, 2,560-point k-mesh for the density of states): 81 s on 16 vCPUs (Intel Xeon)."]}}